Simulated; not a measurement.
{"property": "migration barrier, by several methods", "host": "ZnO", "host_structure": "wurtzite", "defect": "interstitial Mg", "charge": 2, "unpaired_electrons": 0, "definition": "The highest point of the lowest path that was found on which the guest can travel without end in at least one direction, counted from the defect's lowest form (a form is a relaxed local minimum), at a fixed charge and spin. As for diffusion in equilibrium, the path needn't pass through that form, though a guest that starts there has to get out of it first. The guest may take a host atom's site while that atom stays beside it (within 3.3 Å for the lowest form, unless the path has a lower one, and about 4.7 Å on the way, or 0.3 Å more in the larger cell). It leaves out the energy to form the defect, and any trapping at others. That path is r²SCAN's, for travel within the (0 0 1) plane. Only this charge was tried. It needn't be the stable one at a given Fermi level.", "in_every_method": "The structures are r²SCAN's, in fixed supercells on the host's r²SCAN lattice, and the other methods' values are at those. A method shares the doubts of those that it builds on. There is no zero-point, thermal or spin–orbit term, and the two functionals have no added dispersion term. The values are for supercells with no spin polarisation, and a state with opposite moments on two parts of the defect can be lower. A charged cell has a uniform background, and no correction, which would nearly cancel in a barrier.", "check_against_measurements": "The only measured barriers of interstitials in oxides were of H, Li and He in TiO₂, SnO₂ and In₂O₃. The methods agreed far better with each other than with those. The search can miss a lower form or path, which no later method would mend, and a measured barrier can include trapping or be along a harder direction.", "methods": [{"method": "r²SCAN", "program": "dft", "how": "Plane-wave PAW DFT, on the host's r²SCAN lattice, with the supercell fixed and all atoms free. Forms were relaxed from many starts and joined by climbing-image elastic bands, in r²SCAN at 420 eV, in 96 sites with one mean-value k-point. The search then went on from its low forms and hops in 300 sites with one mean-value k-point. In all it took 130 relaxations and 101 bands in r²SCAN. r²SCAN's barrier is from single points on the deciding structures, at 520 eV with 2×2×2 k-points. Those runs were made earlier, and aren't among the times below.", "known_error": "It missed 5 measured barriers in oxides by 0.42 eV on average (at worst 1.16 too low).", "barrier_eV": 0.9}, {"method": "HSE06", "program": "dft", "how": "r²SCAN's value, plus the change from r²SCAN to HSE06 in self-consistent single points, in 96 sites at 520 eV with one mean-value k-point.", "known_error": "It missed 5 measured barriers in oxides by 0.44 eV on average (at worst 1.17 too low).", "barrier_eV": 0.97}, {"method": "RPA+ on r²SCAN's orbitals", "program": "dft", "how": "r²SCAN's value, plus the change from r²SCAN to exact exchange with random-phase correlation and a local short-range correction, evaluated once on r²SCAN's orbitals. That is for the whole cell of 96 sites at 500 eV, without the cores' correlation, at the one k-point (½, ½, 0).", "known_error": "It missed 5 measured barriers in oxides by 0.47 eV on average (at worst 1.16 too low). Another k-point moved its change by up to 0.24 eV in a test with a small gap, and by 0.03 or less in four others.", "barrier_eV": 1.01, "each_run_with_its_scf": ["22.2 minutes on 32 vCPUs, with 27 GiB", "33.3 minutes on 32 vCPUs, with 26 GiB"]}, {"method": "RPA+ on HSE06's orbitals", "program": "dft", "how": "HSE06's value, plus the change from HSE06 to exact exchange with random-phase correlation and a local short-range correction, evaluated once on HSE06's orbitals. That is for the whole cell of 96 sites at 500 eV, without the cores' correlation, at the one k-point (½, ½, 0).", "known_error": "It missed 5 measured barriers in oxides by 0.47 eV on average (at worst 1.16 too low). Other k-points moved its change by up to 0.05 eV in five hops in Si and Ge.", "barrier_eV": 1.01, "each_run_with_its_scf": ["37.0 minutes on 32 vCPUs, with 35 GiB", "37.8 minutes on 32 vCPUs, with 35 GiB"]}, {"method": "CCSD(T) embedded in RPA+", "program": "dft", "how": "The value in RPA+ on HSE06's orbitals, plus the change when coupled cluster with singles, doubles and perturbative triples replaces it for 82 electrons on and around 1 Mg, 1 Zn and 8 O, in the same cell and at the same k-point. It keeps about 8 to 11 virtual natural orbitals for each occupied one, with an MP2 correction for more. The rest of the crystal stays in RPA+.", "known_error": "It missed 5 measured barriers in oxides by 0.46 eV on average (at worst 1.13 too low). A larger region or more virtual orbitals moved it by up to 0.03 eV in five simple closed-shell hops.", "barrier_eV": 1.0, "each_run_with_its_scf_and_rpa": ["120.8 minutes on 60 vCPUs, with 53 GiB", "129.4 minutes on 60 vCPUs, with 52 GiB"]}], "warnings_in_those_runs": {"correlation_precision": "With these settings, the correlated method runs partly below double precision."}, "structures": {"about": "r²SCAN's places in the smaller cell, in Å, of the atoms near the change, at the minimum and then at the saddle, where like atoms are paired by nearness. The saddle needn't lie beside the minimum, so the arrows needn't show a single hop, and an atom's periodic image may be nearer to the guest than the place that is shown. A star marks CCSD(T)'s region.", "unit_cell_ang": [[3.235, 0.0, 0.0], [-1.618, 2.802, 0.0], [0.0, 0.0, 5.211]], "supercell_ang": [[0.0, 0.0, 10.422], [0.0, 11.207, 0.0], [-9.705, -5.603, 0.0]], "atoms": ["Mg* 0.00 0.00 0.00 → 0.67 -0.58 -0.65", "Zn* 1.91 -1.09 -1.04 → 3.13 -0.19 -0.16", "O* 3.43 -1.98 -1.58 → 3.33 -1.74 -1.41", "O* 0.00 -1.72 -1.37 → -0.25 -1.94 -1.55", "O* 1.49 0.86 -1.37 → 1.66 0.93 -1.37", "O* 1.52 -0.88 1.02 → 1.62 -0.86 1.07", "O* -1.52 -0.88 1.02 → -1.54 -0.94 1.05", "O* 0.00 1.76 1.02 → 0.00 1.86 1.09", "O* 4.83 -0.92 1.11 → 4.76 -0.91 1.03", "O* -1.49 0.86 -1.37 → -1.46 0.83 -1.45", "O 3.25 1.88 1.11 → 3.24 1.75 1.03", "O 4.79 0.89 -1.50 → 4.76 0.86 -1.43", "Zn 4.96 -0.96 -0.86 → 5.18 -1.09 -1.04", "Zn -1.90 -1.09 -1.05 → -1.91 -1.05 -0.91", "Zn 0.00 2.20 -1.04 → 0.00 2.05 -0.87", "Zn 3.19 1.85 -0.86 → 3.26 2.13 -0.97", "Zn 3.19 -1.84 1.73 → 3.22 -1.97 1.86", "Zn 0.00 -1.98 1.87 → -0.01 -1.94 1.82", "Zn -1.72 0.99 1.87 → -1.62 0.93 1.74", "Zn 1.72 0.99 1.87 → 1.57 1.03 1.89", "Zn 4.87 0.95 1.74 → 4.92 0.95 1.81", "O 1.64 -0.94 -4.01 → 1.59 -0.92 -4.02", "Zn 3.31 -1.90 -3.57 → 3.21 -1.83 -3.39", "Zn 3.31 -3.80 -0.86 → 3.24 -3.64 -0.87", "Zn 1.61 0.93 -3.42 → 1.62 0.93 -3.41", "Zn 0.00 -1.86 -3.42 → -0.04 -1.89 -3.50", "Zn 0.00 -3.68 -0.86 → -0.04 -3.75 -0.88"]}, "run_times": ["r²SCAN single point, in the DFT code, 2 runs (97 atoms): 11 to 13 s each on 16 vCPUs (AMD EPYC).", "HSE06 single point, in the DFT code, 2 runs (97 atoms): 58 to 65 s each on 16 vCPUs (AMD EPYC).", "RPA+ single point on r²SCAN's orbitals, in the DFT code, 2 runs (97 atoms): 1,332 to 1,998 s each on 32 vCPUs (AMD EPYC).", "RPA+ single point on HSE06's orbitals, in the DFT code, 2 runs (97 atoms): 2,219 to 2,267 s each on 32 vCPUs (AMD EPYC).", "CCSD(T) within RPA+ single point on HSE06's orbitals, in the DFT code, 2 runs (97 atoms): 7,250 to 7,766 s each on 60 vCPUs (Intel Xeon)."]}